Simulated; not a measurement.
{"formula": "Y3Rh5B2", "space_group": "P4/mbm", "property": "relaxed structure and formation energy", "method": {"name": "r²SCAN", "program": "dft", "known_error": "On alloys and other crystals with few anions or none in our tests, it missed measured formation enthalpies by 0.05 eV per atom and volumes by 1.5% on average. Its competing phases and elements may have used any of our builds. Put on one zero, their energies agreed within 0.13 meV per atom in nine of ten, but about one magnetic run in fifty ended in another state."}, "notes": ["A learned potential took the relaxation's first steps, and DFT finished it. No distortion of lower symmetry was looked for, except any that an order of spins or orbitals brings, so the crystal may be unstable against one.", "The hull is built from a list of measured and predicted phases of these elements, in the same method. Most of those were relaxed by a learned potential and then loosely by DFT, which in a few left the potential's cell as it was.", "In our tests the cohesive energies of 22 transition metals missed by 0.4 eV per atom on average, and a compound carries its elements' errors in proportion.", "The states at the Fermi level are averaged over about 0.1 eV.", "A label such as Y1 counts that element's sites, in the structure's order.", "The formation energy is relative to hcp Y (ferromagnetic in r²SCAN, unlike the real metal; the moments lower that metal by about 40 meV per Y atom), fcc Rh and α-rhombohedral B.", "Our list of phases has no other structure of this formula, so none was compared."], "structure": {"cell": {"a": 9.807, "c": 3.237}, "sites": [["Y", "2a", 0, 0, 0], ["Y", "4g", 0.1745, 0.6745, 0], ["Rh", "2c", 0, 0.5, 0.5], ["Rh", "8j", 0.0715, 0.2325, 0.5], ["B", "4g", 0.3799, 0.8799, 0]], "relaxed_in": "r²SCAN", "before_relaxation": {"source": "a calculated one from the Alexandria database", "space_group": "P4/mbm", "cell": {"a": 9.874, "c": 3.256}, "sites": [["Y", "2a", 0, 0, 0], ["Y", "4g", 0.1747, 0.6747, 0], ["Rh", "2c", 0, 0.5, 0.5], ["Rh", "8j", 0.0713, 0.2321, 0.5], ["B", "4g", 0.3793, 0.8793, 0]]}}, "values": {"formation_energy_eV_per_atom": -0.822, "energy_above_hull_meV_per_atom": 10, "cohesive_energy_eV_per_atom": 6.02, "band_gap_eV": 0.0, "states_at_fermi_level_per_eV_per_atom": 0.35, "unenhanced_sommerfeld_coefficient_mJ_per_K2_per_mol_of_atoms": 0.83, "density_g_per_cm3": 8.56, "volume_Å3_per_atom": 15.57, "magnetic_order": "none", "dimensions_of_bonding": 3, "is_polar": false, "nearest_neighbours_Å": {"Rh–B": 2.22, "Y–B": 2.85, "Y–Rh": 2.88}, "neighbours": {"Y1": "8 Rh at 2.88 Å and 6 Y (2 at 3.24 and 4 at 3.62 Å)", "Y2": "3 B (1 at 2.85 and 2 at 2.94 Å), 10 Rh (2 at 2.91, 4 at 3.03 and 4 at 3.04 Å) and 4 Y (2 at 3.24 and 2 at 3.62 Å)", "Rh1": "4 B at 2.32 Å, 4 Rh at 2.72 Å and 4 Y at 2.91 Å", "Rh2": "2 B at 2.22 Å (94° apart), 2 Rh at 2.72 Å and 6 Y (2 at 2.88, 2 at 3.03 and 2 at 3.04 Å)", "B": "6 Rh (4 at 2.22 and 2 at 2.32 Å) and 3 Y (1 at 2.85 and 2 at 2.94 Å) [BRh₆Y₃ tricapped trigonal prism]"}, "lowest_mixture_of_other_formulas": [{"formula": "YRh2B", "space_group": "Cmcm", "share_of_atoms": 0.8, "formation_energy_eV_per_atom": -0.821, "structure_is_by_analogy": true}, {"formula": "YRh", "space_group": "Pm-3m", "share_of_atoms": 0.2, "formation_energy_eV_per_atom": -0.874, "structure_is_from": "the Materials Project"}], "energy_above_that_mixture_meV_per_atom": 10}, "notes_on_the_results": {"notes": ["The relaxed crystal is itself among the listed phases, one built by analogy with a form of Sc₃Rh₅B₂.", "No lower state came from starting with parallel spins."]}, "run_times": {"relaxation_and_ground_state": ["The learned potential PET-MAD, first guess at the structure, which DFT may not use (20 atoms): 16 s on 4 vCPUs (Intel Xeon).", "r²SCAN single point, 4 runs (20 atoms): from 27 s (108 k-points, light settings) to 53 s (108 k-points, spin-polarised, light settings) on 4 vCPUs (Intel Xeon), summing to 3.0 min.", "r²SCAN single point (20 atoms, 288 k-points): 11 s on 16 vCPUs (AMD EPYC).", "r²SCAN relaxation, 2 runs (20 atoms): 8 s (126 k-points, 5 steps) and 13 s (288 k-points, 3 steps) on 16 vCPUs (AMD EPYC).", "r²SCAN single point with band energies (20 atoms, 144 k-points, bands at 84 k-points): 27 s on 16 vCPUs (Intel Xeon).", "Together these used 29 vCPU-minutes."]}}